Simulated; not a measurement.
{"formula": "CaV2O4", "space_group": "P2_1/m", "property": "orbital make-up of the electronic states", "method": {"name": "r²SCAN+U (U = 1 eV on V), with Löwdin's projections of the states", "program": "our DFT code", "known_error": "In our tests on eleven compounds of Cr to Ni, VASP's U, which acts on other orbitals than our DFT code's, gave the d states 1 to 9 points more of the valence edge, in one made the lowest empty state another band's, and moved the d states' centre up by up to 0.4 eV and the anion's p down by up to 0.6 in the five where those were compared, while another choice of orbitals often changes a share by 10 to 60% of itself."}, "notes": ["Our DFT code projects the states on free atoms' orbitals, made orthogonal by Löwdin's method, and our own script averages over energy, so counts and shares are approximate.", "A shell's centre is the mean energy of the middle 80% of its filled states, over all its element's atoms, and its marks are the means around their 10% and 90% points. Its count includes its share of the bonds, so a formally empty shell has one too.", "What a shell has below the lowest energy that is counted, as in the 2s bands of N, O and F, is left out, so its count can be short.", "Energies are from the valence-band top, and states are counted down to −12 eV. A shell may have gaps between its marks, so its centre is a mean and needn't be a level. Weight in a distant band can pull a mark far out, and the centre too.", "The U lowers the filled states of the shell that it acts on and raises the empty ones, so these figures depend on its size.", "The shares of the highest filled and the lowest empty state are means over any states that are degenerate with them. Those within 0.3 eV can differ, since a flatter band nearby can outweigh that state.", "The rest of the states lies in shells that aren't named, such as most elements' outer s, or in no orbital, as between the atoms. Most metals' empty p shells aren't projected on, so their neighbours' counts and shares take in part of that weight.", "The empty d shell of Ca is projected on for the shares, and not for the counts.", "The d shell of Ca is wide enough to take in part of the neighbours' states, so its weight in the filled states can be too high.", "The remaining notes are on the crystal's structure and ground state.", "In our tests on oxides, the gap in r²SCAN with a U missed measured ones by 0.5 eV on average, and was about as often too wide as too narrow.", "r²SCAN+U can choose the wrong magnetic order, or give one to a crystal that really has none."], "caution": "The crystal's structure or ground state is in some doubt; see the notes after the results.", "values": {"filled_shells": {"V 3d": {"electrons_per_atom": 3.2, "centre_eV": -2.52, "lower_mark_eV": -5.8, "upper_mark_eV": -0.2}, "O 2p": {"electrons_per_atom": 5.1, "centre_eV": -4.31, "lower_mark_eV": -5.8, "upper_mark_eV": -2.7}}, "shares_within_0.3_eV_of_the_valence_band_top_percent": {"V 3d": 74, "O 2p": 23, "Ca 3d": 1, "the rest": 2}, "shares_within_0.3_eV_of_the_conduction_band_bottom_percent": {"V 3d": 86, "O 2p": 11, "Ca 3d": 1, "the rest": 1}, "shares_of_the_highest_filled_state_percent": {"V 3d": 67, "O 2p": 30, "Ca 3d": 1, "the rest": 2}, "shares_of_the_lowest_empty_state_percent": {"V 3d": 88, "O 2p": 9, "Ca 3d": 2, "the rest": 2}}, "structure": {"cell": {"a": 5.117, "b": 11.111, "c": 5.898, "beta": 90.62}, "sites": [["Ca", "2e", 0.1586, 0.25, 0.2589], ["Ca", "2e", 0.5309, 0.25, 0.762], ["V", "2a", 0, 0, 0], ["V", "2c", 0, 0, 0.5], ["V", "4f", 0.4886, 0.5103, 0.7502], ["O", "4f", 0.1557, 0.5995, 0.749], ["O", "4f", 0.18, 0.588, 0.2505], ["O", "4f", 0.3372, 0.104, 0.5133], ["O", "4f", 0.3372, 0.1048, 0.0053]], "relaxed_in": "r²SCAN+U (U = 1 eV on V)", "starting_structure": "a calculated one from the Materials Project"}, "ground_state": {"method": "r²SCAN+U", "program": "our DFT code", "energy_above_hull_meV_per_atom": 23, "magnetic_order": "antiferromagnetic"}, "notes_on_the_results": {"notes": ["The remaining notes are on the crystal's structure and ground state.", "The crystal's relaxation began in space group P2_1 with 28 atoms in the primitive cell, and ended within 0.03 Å of the higher symmetry of space group P2_1/m.", "The crystal lies 23 meV per atom above another structure of this formula, one from the Materials Project in space group P2_1/c.", "The electrons with a U may settle in several states, and this is the lowest that a search found in this cell."]}, "run_times": {"this_property": ["Our DFT code, r²SCAN+U single point with density of states, 2 runs (56 atoms, 45 k-points, 300-point k-mesh for the density of states, spin-polarised): 8.2 to 8.4 min each on 16 vCPUs (AMD EPYC).", "Of these, the runs added for the analysis of the shells (methods run: r²SCAN+U) used 2.2 vCPU-hours.", "Of these, the runs added for the analysis of the band edges (methods run: r²SCAN+U) used 2.2 vCPU-hours.", "A calculation may also rest on runs that weren't added for it."]}}